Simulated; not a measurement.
{"formula": "C10H10N6O", "space_group": "C2/c", "property": "relaxed structure and formation energy", "method": {"name": "r²SCAN+rVV10", "program": "dft", "known_error": "On molecular and organic crystals with hydrogen in our tests, none with a Hubbard U, it put 14 formation energies 0.1 eV per atom below their measured enthalpies, and made volumes 5% too small, on average. Its competing phases and elements may have used any of our builds. Put on one zero, their energies agreed within 0.13 meV per atom in nine of ten, but about one magnetic run in fifty ended in another state."}, "notes": ["The hull is built from a list of measured and predicted phases of these elements, in the same method. Most of those were relaxed by a learned potential and then loosely by DFT, which in a few left the potential's cell as it was.", "The formation energy leaves out zero-point energy, which matters with so much hydrogen.", "The cohesive energy is relative to free atoms, and not to free molecules.", "An organic compound can lie far above the hull and still keep, since its bonds change only over high barriers.", "The groups are judged by their atoms' distances, and leave out bonds to metals.", "A label such as C1 counts that element's sites, in the structure's order.", "The formation energy is relative to graphite, H₂ molecules, O₂ molecules and N₂ molecules.", "Our list of phases has no other structure of this formula, so none was compared.", "In a crystal of molecules, the gap in r²SCAN+rVV10 was typically 35 to 45% narrower than by G₀W₀ in our tests."], "structure": {"cell": {"a": 13.612, "b": 9.368, "c": 7.896, "beta": 100.22}, "sites": [["C", "8f", 0.0214, 0.1459, -0.0033], ["C", "8f", 0.0651, 0.1003, 0.4503], ["C", "8f", 0.0859, 0.045, 0.9478], ["C", "8f", 0.1871, 0.213, 0.8042], ["C", "8f", 0.2386, 0.4821, 0.0992], ["H", "8f", 0.0389, 0.2588, -0.0044], ["H", "8f", 0.0522, 0.4856, 0.2209], ["H", "8f", 0.1145, 0.1763, 0.4044], ["H", "8f", 0.13, 0.2941, 0.7758], ["H", "8f", 0.2243, 0.4168, 0.5345], ["O", "4e", 0, 0.5478, 0.25], ["N", "8f", 0.1737, 0.0904, 0.8905], ["N", "8f", 0.1765, 0.4097, 0.1748], ["N", "8f", 0.224, 0.2854, 0.2374]], "relaxed_in": "r²SCAN+rVV10", "before_relaxation": {"source": "a measured one from the Crystallography Open Database", "space_group": "C2/c", "cell": {"a": 13.77, "b": 9.491, "c": 8.205, "beta": 98.28}, "sites": [["C", "8f", 0.0227, 0.1426, 0.0008], ["C", "8f", 0.0626, 0.0975, 0.4448], ["C", "8f", 0.0843, 0.044, 0.9464], ["C", "8f", 0.1853, 0.2087, 0.8031], ["C", "8f", 0.2416, 0.4783, 0.1028], ["H", "8f", 0.0406, 0.243, 0.006], ["H", "8f", 0.049, 0.488, 0.231], ["H", "8f", 0.1043, 0.163, 0.405], ["H", "8f", 0.136, 0.279, 0.78], ["H", "8f", 0.229, 0.431, 0.54], ["O", "4e", 0, 0.5443, 0.25], ["N", "8f", 0.1718, 0.0899, 0.8873], ["N", "8f", 0.18, 0.4081, 0.1776], ["N", "8f", 0.2275, 0.2873, 0.2397]]}}, "values": {"formation_energy_eV_per_atom": -0.047, "energy_above_hull_meV_per_atom": 241, "cohesive_energy_eV_per_atom": 4.94, "band_gap_eV": 3.58, "gap_is_direct": true, "least_direct_gap_eV": 3.58, "density_g_per_cm3": 1.54, "volume_Å3_per_atom": 9.17, "magnetic_order": "none", "covalent_groups_of_non_metals_per_formula_unit": {"C10H8N6": 1, "H2O": 1}, "dimensions_of_bonding": 0, "is_polar": false, "nearest_neighbours_Å": {"H–O": 0.98, "C–H": 1.08, "C–N": 1.31, "C–C": 1.39}, "neighbours": {"C1 and C2": "1 H at 1.08 Å and 2 C at 1.39 Å (C–C–C 119°)", "C3": "2 C at 1.39 Å and 1 N at 1.42 Å", "C4 and C5": "1 H at 1.08 Å and 2 N at 1.31 to 1.36 Å (N–C–N 110°)", "H1, H3, H4 and H5": "1 C at 1.08 Å", "H2": "1 O at 0.98 Å, facing 1 N at 1.93 Å (O–H···N 164°)", "O": "2 H at 0.98 Å (107° apart)", "N1": "3 C (2 at 1.36 and 1 at 1.42 Å)", "N2 and N3": "1 C at 1.31 Å and 1 N at 1.38 Å (C–N–N 107 to 108°)"}, "lowest_mixture_of_other_formulas": [{"formula": "C3H6N6", "space_group": "P2_1/c", "share_of_atoms": 0.37, "formation_energy_eV_per_atom": -0.23}, {"formula": "C", "share_of_atoms": 0.278}, {"formula": "NH4CH2O2N", "space_group": "Ibam", "share_of_atoms": 0.204, "formation_energy_eV_per_atom": -0.731, "structure_is_from": "the Materials Project"}, {"formula": "NH3", "space_group": "P2_13", "share_of_atoms": 0.148, "formation_energy_eV_per_atom": -0.365, "structure_is_from": "the Materials Project"}], "energy_above_that_mixture_meV_per_atom": 241}, "measured": ["Measured at an unlisted temperature: a = 13.770 Å, b = 9.491 Å, c = 8.205 Å and β = 98.28° (Cai et al., Acta Crystallographica C, 1999; COD 2008833). The relaxed volume is 6.6% smaller. In the measured cell, the relaxed fractional coordinates put every atom but H within 0.06 Å of its measured place, and every H within 0.19 Å. A measured place of H is often rough, above all where it was found with X-rays, which hardly see H and put it too near the atom that it is bonded to."], "notes_on_the_results": {"notes": ["DFT reaches this structure both by itself and after a learned potential has taken the relaxation's first steps. No distortion of lower symmetry was looked for, except any that an order of spins or orbitals brings, so the crystal may be unstable against one.", "Its volume ends 7% smaller than in the measured structure from which it began. The calculation leaves out thermal and zero-point expansion.", "The strongest bonds, judged by their lengths, form separate C₁₀H₈N₆ and H₂O groups, and the shortest contact between those is H–N at 1.93 Å. Between atoms other than H it is O–N at 2.88 Å.", "No moments survive from a start with parallel spins.", "The band gap is direct, at the zone-boundary point k = (1, 0, 0). Here k is in the reciprocal axes of the conventional cell."]}, "run_times": {"relaxation_and_ground_state": ["The learned potential PET-MAD, first guess at the structure, which DFT may not use (54 atoms): 36 s on 4 vCPUs (AMD EPYC).", "r²SCAN+rVV10 single point, 2 runs (54 atoms, 18 k-points, spin-polarised): 9 to 10 s each on 16 vCPUs (AMD EPYC).", "r²SCAN+rVV10 relaxation, 5 runs (54 atoms): from 11 s (24 k-points, 2 steps) to 24 s (18 k-points, 13 steps) on 16 vCPUs (AMD EPYC), summing to 79 s.", "r²SCAN+rVV10 single point with band energies, 2 runs (54 atoms, 24 k-points): 11 s (bands at 26 k-points) and 16 s (bands at 76 k-points) on 16 vCPUs (AMD EPYC).", "Together these used 36 vCPU-minutes."]}}